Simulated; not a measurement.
{"formula": "C20H14N2O8", "space_group": "P-1", "property": "point defect", "of": {"defect": "N vacancy"}, "method": {"name": "r²SCAN+rVV10 supercell at one k-point, searched from several starting structures in PBEsol, corrected for its size, and set against HSE06's band edges", "program": "VASP 6.6.1, with our DFT code for the band edges and the permittivity, and pydefect 0.10.1 for the correction", "known_error": "Seven anion vacancies' levels were 0.6 eV from measured ones on average; formation energies were 0.5 eV off for Schottky and Frenkel pairs, nearly all in halides, and a like calculation of neutral oxygen vacancies was 0.8 eV off."}, "notes": ["Charges from +3 to −1 were calculated, in a supercell of 132 atoms whose images lie 10.9 Å apart. There, at one mean-value k-point, away from Γ, VASP relaxed nine defect structures with PBEsol, and then, with r²SCAN+rVV10, the best at each charge that the defect held. A relaxation stops, often at its first step in the second functional, once it is predicted to gain under 4 meV more in the first or 8 meV in the second, and that gain is counted. One that runs out of steps may have up to 50 meV left. The size correction (after Kumagai and Oba) uses a static permittivity of 3.3 to 8.5 by axis."], "caution": "Some of these results are doubtful; see the notes after them.", "structure": {"cell": {"a": 3.629, "b": 10.012, "c": 12.196, "alpha": 67.95, "beta": 83.53, "gamma": 84.18}, "sites": [["C", "2i", 0.034, 0.2123, 0.2861], ["C", "2i", 0.0462, 0.659, 0.321], ["C", "2i", 0.0966, 0.9774, 0.4589], ["C", "2i", 0.1134, 0.7295, 0.1888], ["C", "2i", 0.1142, 0.29, 0.1677], ["C", "2i", 0.1684, 0.0673, 0.3347], ["C", "2i", 0.2879, 0.5373, 0.3171], ["C", "2i", 0.3677, 0.6018, 0.1907], ["C", "2i", 0.3788, 0.0071, 0.2588], ["C", "2i", 0.4502, 0.0898, 0.1403], ["H", "2i", 0.015, 0.4016, 0.1253], ["H", "2i", 0.1345, 0.7344, 0.6615], ["H", "2i", 0.2092, 0.8664, 0.4832], ["H", "2i", 0.2754, 0.3869, 0.4774], ["H", "2i", 0.3796, 0.2961, 0.0092], ["H", "2i", 0.3846, 0.9501, 0.9219], ["H", "2i", 0.4926, 0.8962, 0.2929], ["O", "2i", 0.005, 0.8409, 0.1117], ["O", "2i", 0.1418, 0.3043, 0.6015], ["O", "2i", 0.4095, 0.4147, 0.3936], ["O", "2i", 0.4344, 0.4323, 0.8861], ["N", "2i", 0.3186, 0.2281, 0.0985]], "relaxed_in": "r²SCAN+rVV10", "starting_structure": "a measured one from the Crystallography Open Database"}, "values": {"host_band_gap_eV": 2.29, "stable_charges": [0], "further_charges_may_be_stable": true, "transition_levels": [], "formation_energy_with_fermi_level_at_valence_band_top_eV": {"0": 1.92, "-1": 4.4}, "formation_energy_with_fermi_level_in_mid_gap_eV": 1.92, "growth_for_these_energies": {"chemical_potentials_from_elements_at_0_K_eV": {"N": -0.61}, "in_equilibrium_with": ["the phases into which the crystal would decompose, in its place", "elemental C", "solid H₂O from the Materials Project", "solid NH₄HCO₃ from the Materials Project", "solid CO₂ from the Materials Project"]}, "unpaired_electrons": {"0": 1}}, "ground_state": {"method": "r²SCAN+rVV10", "program": "our DFT code", "energy_above_hull_meV_per_atom": 295, "magnetic_order": "none"}, "notes_on_the_results": {"notes": ["Aligned by the mean electrostatic potential, HSE06's valence-band top lies 0.76 eV below r²SCAN+rVV10's, and its conduction-band bottom 0.34 eV above r²SCAN+rVV10's, whose gap is 1.18 eV with the supercell's settings. Unless it is said below, a deep level stays put while those edges move, so its depth changes by that edge's shift.", "The defect is neutral at every Fermi level, with no level in the gap. No negative state was found to be stable in the gap (though the crossing (0/−1) lies only 0.20 eV inside the conduction band).", "At a charge of 0, with one unpaired electron and 72% of the atoms' spin on six C, its nearest H (at first 1.06 Å away) moves about 0.7 Å outwards, and two C have formed a bond of 1.46 Å.", "By these energies the crystal can't form from H₂, N₂ and O₂ at 1000 K and 1 bar (−0.71 eV for H, −1.03 eV for N and −1.10 eV for O), so, of the growths that its competing phases allow, the one that needs the least of those gases is taken, whether or not it is the best. These energies put the crystal 295 meV per atom above its competing phases of other formulas, so it is taken as level with them, which narrows the chemical potentials' range or fixes them.", "The charge +1 would be stable if its energy weren't taken to move with the valence-band top from r²SCAN to HSE06. In our runs HSE06 gave about two thirds of such defects a positive charge, so any level near that band may be wrong, and +1 may be stable.", "With the Fermi level at the valence-band top, the formation energy is 3.19 eV at a charge of +1. By these runs that charge is never stable, and in a larger cell the defect may not keep it.", "No growth is in equilibrium with so unstable a crystal. Its own atoms' chemical potentials are on average 0.30 eV higher than those that are used, and one element's may be many times that, which would shift the formation energies, but not the levels.", "At a charge of −1, where it isn't stable, the last carriers may be the band's own, which only so small a cell holds near the defect. In our runs such a defect very seldom keeps an odd electron at every Fermi level, so another stable charge and its level may well have been missed.", "The remaining notes are on the crystal's structure and ground state.", "Its volume ends 6% smaller than in the measured structure from which it began. The calculation leaves out thermal and zero-point expansion.", "In our tests on crystals of molecules, so narrow a gap in r²SCAN+rVV10 was typically 25 to 40% narrower than HSE06's, which may itself be too narrow."]}, "run_times": {"this_property": ["Our DFT code, r²SCAN single point, 2 runs (44 atoms): 5 s (32 k-points) and 15 s (108 k-points) on 16 vCPUs (AMD EPYC).", "Our DFT code, r²SCAN single point with band energies, 3 runs (44 atoms): from 5 s (48 k-points, bands at 4 k-points) to 20 s (32 k-points, bands at 106 k-points) on 16 vCPUs (AMD EPYC), summing to 37 s.", "Our DFT code, HSE06 single point with band energies (44 atoms, 48 k-points, bands at 2 k-points): 3.6 min on 32 vCPUs (Intel Xeon).", "Our DFT code, r²SCAN DFPT Γ-point phonons, permittivity and Born charges with their ground state (44 atoms, 60 k-points, further k-points of its own for the field's response): 96 s on 16 vCPUs (AMD EPYC).", "pydefect, finite-size charge corrections, 8 runs: 2 to 4 s each on 4 vCPUs, summing to 21 s.", "Its runs, timed or not, include those on the perfect crystal, and any on an element, but not those behind its hull of competing phases."]}}